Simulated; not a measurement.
{"formula": "Na3DyCl6", "space_group": "P2_1/c", "property": "point defect", "of": {"defect": "Ca on Dy's site"}, "method": {"name": "r²SCAN+rVV10 supercell at one k-point, searched from several starting structures in PBEsol, corrected for its size, and set against HSE06's band edges", "program": "VASP 6.6.1, with our DFT code for the band edges and the permittivity, and pydefect 0.10.1 for the correction", "known_error": "Twenty-four acceptors' levels were 0.26 eV from measured ones on average, and mostly too deep, and localised holes were up to 0.8 eV too deep; formation energies were 0.5 eV off for Schottky and Frenkel pairs, nearly all in halides, and a like calculation of neutral oxygen vacancies was 0.8 eV off."}, "notes": ["Charges from +3 to −1 were calculated, in a supercell of 60 atoms whose images lie 9.9 Å apart. There, at one mean-value k-point, away from Γ, VASP relaxed 19 defect structures with PBEsol, and then, with r²SCAN+rVV10, the best at each charge that the defect held. A relaxation stops, often at its first step in the second functional, once it is predicted to gain under 4 meV more in the first or 8 meV in the second, and that gain is counted. One that runs out of steps may have up to 50 meV left. The size correction (after Kumagai and Oba) uses a static permittivity taken as 7 to 40 by axis. In our DFT code's perturbation theory with r²SCAN a polar vibration is too near zero in frequency to fix the permittivity, and that vibration is taken as real and very soft.", "The remaining notes are on the crystal's structure and ground state.", "Dy is calculated as trivalent, with its 4f electrons held in the core, so their moment and levels are left out. Its PAW file is pslibrary's, regenerated with an added f projector that was set by agreement with VASP.", "The gap in r²SCAN+rVV10 is usually too narrow, but the 4f levels that are left out, above all Pr's and Tb's, can really lie inside a wide gap, and make the real one narrower still."], "caution": "Some of these results are doubtful; see the notes after them.", "values": {"host_band_gap_eV": 6.77, "stable_charges": [0, -1], "further_charges_may_be_stable": true, "transition_levels": [{"charges": "0/-1", "above_valence_band_eV": 1.89, "below_conduction_band_eV": 4.88, "kind": "hole localised at the defect"}], "formation_energy_with_fermi_level_at_valence_band_top_eV": {"0": 1.38, "-1": 3.27}, "formation_energy_with_fermi_level_in_mid_gap_eV": -0.12, "growth_for_these_energies": {"favours_the_defect": "most", "chemical_potentials_from_elements_at_0_K_eV": {"Ca": -6.0, "Dy": -7.27}, "in_equilibrium_with": ["the phases into which the crystal would decompose, in its place", "Cl₂ gas at 1000 K and 1 bar", "solid DyCl₃ from the Materials Project", "solid CaCl₂ from the Materials Project"]}, "unpaired_electrons_outside_4f_shells": {"0": 1, "-1": 0}, "capture_of_a_carrier": {"charge_before": 0, "captures": "electron", "zero_phonon_line_eV": 4.88, "relaxation_energy_eV": 2.03, "mean_phonon_energy_meV": 27, "huang_rhys_factor": 75.8, "classical_barrier_to_nonradiative_capture_eV": 1.0, "emission_peak_if_radiative_eV": 2.85, "emission_width_at_300_K_eV": 0.8}}, "structure": {"cell": {"a": 6.7, "b": 7.226, "c": 11.932, "beta": 122.89}, "sites": [["Na", "2a", 0, 0, 0], ["Na", "4e", 0.2077, 0.0882, 0.7418], ["Dy", "2d", 0.5, 0, 0.5], ["Cl", "4e", 0.1114, 0.1802, 0.4313], ["Cl", "4e", 0.2518, 0.6917, 0.4205], ["Cl", "4e", 0.4052, 0.0625, 0.2576]], "relaxed_in": "r²SCAN+rVV10", "starting_structure": "a measured one from the Crystallography Open Database"}, "ground_state": {"method": "r²SCAN+rVV10", "program": "our DFT code", "energy_above_hull_meV_per_atom": 7, "magnetic_order_without_4f_moments": "none"}, "notes_on_the_results": {"notes": ["Aligned by the mean electrostatic potential, HSE06's valence-band top lies 0.55 eV below r²SCAN+rVV10's, and its conduction-band bottom 0.29 eV above r²SCAN+rVV10's, whose gap is 5.92 eV with the supercell's settings. The 4f electrons of Dy are held in the core, so any band edge, level or trapping that they would bring is left out. Unless it is said below, a deep level stays put while those edges move, so its depth changes by that edge's shift.", "At the level (0/−1) the hole is localised on a pair of Cl that were 3.83 Å apart. Its energy is taken from the orbital that it empties, in the distorted cell with that orbital filled, since r²SCAN would spread it out, and moves with the valence-band top from r²SCAN to HSE06. It isn't known whether the defect can turn positive, since no starting structure put a second hole into the first one's distortion.", "At a charge of −1, it has 6 Cl at 2.68 to 2.73 Å, where Dy had 6 Cl at 2.61 to 2.64 Å. At a charge of 0 the defect has the localised hole. It is shared by two Cl, which close from 3.83 to 2.70 Å and hold 49% of its orbital each.", "The competing phases have Dy only as trivalent, so a real phase with another valence could raise the defect's least cost. These energies put the crystal 7 meV per atom above its competing phases of other formulas, which is within the functional's error, so it is taken as level with them, which narrows the chemical potentials' range or fixes them.", "At a charge of 0 the defect can capture an electron from the conduction-band bottom, which frees 4.88 eV. The atoms then move, by 10.9 amu^½ Å in mass-weighted distance, and give 2.03 eV to phonons, so the emission peaks at 2.85 eV. Of that relaxation, 0.45 eV is the correction for the cell's size, mostly for the ions' polarisation beyond it. The motion and its forces are only those within the cell. By the forces that set off that motion, the phonons' mean energy is 27 meV, and so the Huang–Rhys factor is 76. That makes the band 0.55 eV wide at half its height in the cold, and 0.80 eV at 300 K. The two states' parabolas cross 1.00 eV up, which is the classical barrier to capture without light. Any error in HSE06's gap passes into these energies. Stiff modes rule the phonons' mean energy, so the Huang–Rhys factor is a lower bound. The electron is taken from its band's edge, though by this method it first traps itself in this crystal, by 0.83 eV, which would lower the zero-phonon line by as much. In our tests in GaN, this method's emission peaks were 0.15 to 0.9 eV too low.", "These further numbers aren't settled. A state at a charge of +1 isn't counted, since this method can't put a further, loosely held hole on the same footing as the trapped first one. If it is counted, then by r²SCAN+rVV10's own states, at +3, +2, +1, 0 and −1, without the trapped one, (+1/−1) lies 0.89 eV above the valence-band top.", "By this method a hole also traps itself in the perfect crystal, by 1.20 eV, so no more than the rest of its depth binds it to the defect.", "Cl₂ is taken as no richer than at 1000 K and 1 bar, and all else is at 0 K. With the Fermi level less than 3.50 eV below the conduction-band bottom its energy is below zero, so it would form until it had pushed the Fermi level back.", "Only the nearest neighbours are listed, so longer bonds may be left out. HSE06 often makes so wide a gap too narrow, by a few tenths of an eV or, in the widest, by over 2 eV, so levels may lie further from one edge or both than is given, and one just inside the true gap may be missed. The edges' error also passes into the formation energies of charged states, and of those with a shallow or localised carrier."]}, "run_times": {"this_property": ["Our DFT code, r²SCAN single point (20 atoms, 24 k-points): 13 s on 4 vCPUs (Intel Xeon).", "Our DFT code, r²SCAN single point (20 atoms, 90 k-points): 13 s on 16 vCPUs (Intel Xeon).", "Our DFT code, r²SCAN single point with band energies, 2 runs (20 atoms, 24 k-points): 7 s (bands at 51 k-points) and 10 s (bands at 24 k-points) on 16 vCPUs.", "Our DFT code, r²SCAN single point with band energies (20 atoms, 40 k-points, bands at 4 k-points): 23 s on 4 vCPUs (Intel Xeon).", "Our DFT code, HSE06 single point with band energies (20 atoms, 12 k-points, bands at 3 k-points): 85 s on 16 vCPUs (Intel Xeon).", "Our DFT code, r²SCAN DFPT Γ-point phonons, permittivity and Born charges with their ground state (20 atoms, 24 k-points, 96-point k-mesh for the field's response in a reduced basis): 10 min on 16 vCPUs (Intel Xeon).", "pydefect, finite-size charge corrections, 30 runs: 2 to 4 s each on 4 vCPUs, summing to 75 s.", "Its runs, timed or not, include those on the perfect crystal, and any on an element, but not those behind its hull of competing phases."]}}